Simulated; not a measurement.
{"step": "Ir(CH2CHCH2)3* → Ir(CH2CHCH2)2* + CH2CHCH2*", "face": "IrSi(011)", "about": "Part of a network of reactions for the thermal atomic layer deposition of IrSi on itself. The slab was cut from the crystal at rev-vdW-DF2's lattice (a = 5.556, b = 3.295, c = 6.265 Å), and is 7.4 Å thick, with its lowest 50% of atoms held and Si outermost. In rev-vdW-DF2 it had the lowest surface energy, by only 1 to 3%, of 38 endings of 9 low-index faces that aren't polar, each in its smallest cell, at chemical potentials midway between those of the film's equilibria with its two neighbouring solids. In rev-vdW-DF2's tests of this slab with Cl, CO and an adatom, a finer k-mesh than the energies' moved an energy of adsorption by up to 0.03 eV (1.6%), and more held layers by 0.07 eV (4.1%), where the percentages are of those energies' mean size.", "method": "Plane-wave PAW DFT in our DFT code. rev-vdW-DF2 made the structures and vibrations, from starts that learned potentials proposed, and r²SCAN+rVV10, optB88-vdW and RPBE are single points on those structures. optB88-vdW is close kin to rev-vdW-DF2, so their agreement shows little, and RPBE has no dispersion, so it binds large fragments too weakly. A star marks what is adsorbed. Each fragment is alone in its cell on a clean face, where a film that grows is crowded and rough. Energies are electronic, with no zero-point energy unless they say so. The slab is Ir48Si48, with its lowest 48 atoms held, in a cell of 1.57 nm² by 27.5 Å, with a dipole correction. Its k-mesh is 2×2 shifted for structures and 2×2 shifted for energies, which are extrapolated from a Gaussian smearing of 0.2 eV. Each energy had a search for lower electronic states. rev-vdW-DF2's also tested for a magnet, and the other methods have spin only where it found one. Wavenumbers are with the slab held still, so by the reduced mass the stretch of a bond to one of its atoms is too low, by up to about half where that atom is much the lighter. Reactants and products are each at their lowest found, and apart, from runs that aren't among those timed here. For a metal complex that any cycle doses, a whole silane, H2, O2, O3 and N2O, that is only among the forms in which it lands from the gas. Free molecules and solids were relaxed in rev-vdW-DF2 too, in cells and meshes of their own, and each method has one cutoff for them and the slab. Atoms count as bonded within 1.22 times the sum of their covalent radii plus 0.1 Å, and hollows of different stacking aren't told apart.", "search": "The learned potential PET-MAD began 64 scans, and refined the lowest, which it also tried at 24 other places. Another learned potential climbed from 32 copies of the lowest tops. A second search began from a low pose of Ir(CH2CHCH2)3* that DFT had relaxed. DFT tried 3 of the lowest paths, and a lower one may exist. Moves between sites and conformers are taken to be faster than the step. One calculator jumped between all these structures, which is the likely cause of any warning on its trajectory's energy.", "known_errors": ["Against 15 barriers of small molecules on Ru, Rh, Ir and NiAl, derived from measurements (three are those of functionals that match molecular beams, one of them RPBE), the mean absolute error was 0.41 eV (46% of the mean size) in rev-vdW-DF2, 0.50 (55%) in r²SCAN+rVV10, 0.35 (39%) in optB88-vdW and 0.16 (18%) in RPBE. On average rev-vdW-DF2 put the 7 from the gas 0.56 eV (77%) too low, the 5 splittings on the surface 0.29 eV (31%) too low and the 3 recombinations 0.28 eV (22%) too high. In rev-vdW-DF2, 29 differences between them of over 0.2 eV (0.87 on average) were 58% off, and 86% had the right sign. So rev-vdW-DF2 missed our pass mark (0.2 eV and 25%, with differences under 50% off and 85% right in sign). RPBE met it. Trends between faces are barely tested. No measured case had a halogen, a precursor or a large ligand, or was on Mo or a silicide.", "In all 26 whole reactions that were checked against tabulated enthalpies (of metal halides, carbonyls and RuO₄), all four methods put the way from the gaseous precursor to the film too far uphill, by a mean 1.6 to 1.9 eV a molecule (47% to 57% of the mean size). Their spread doesn't show this error, and how it's shared among the steps is unknown.", "A random 162 steps were searched again on PET-MAD alone, about three times as hard and from another seed. In rev-vdW-DF2 its top was over 0.1 eV lower (about 14% of a typical barrier) in 24, and that much higher in 11. Only 10 of the lower ones were converged saddles that lead to the products, and those were at most 0.5 eV lower.", "As a test of the program alone, VASP made r²SCAN+rVV10 single points on the same structures for 1099 steps of smaller fragments without spin. Its barriers differed from our DFT code's by a mean 0.004 eV (0.6% of their mean size), and by at most 0.03."], "outcome": "The top is a saddle that was converged on DFT's forces, with a negative curvature along its mode. DFT relaxations from its two sides gave the structures before and after it. Those could stop at 0.05 eV/Å, so either may be a shelf and no true minimum. It's the highest point of a path of several stages, not all of which DFT followed.", "top_above_the_reactants_eV": {"rev-vdW-DF2": 0.79, "r²SCAN+rVV10": 0.71, "optB88-vdW": 0.81, "RPBE": 1.03, "range": "0.32 eV, 38% of their mean size (0.10 eV without RPBE)"}, "top_above_the_free_molecule_eV": {"rev-vdW-DF2": -1.5, "r²SCAN+rVV10": -1.92, "optB88-vdW": -1.59, "RPBE": 0.37, "range": "2.29 eV, 170% of their mean size (0.42 eV without RPBE)", "signs": "differ, but only by RPBE's"}, "reaction_energy_eV": {"rev-vdW-DF2": -1.81, "r²SCAN+rVV10": -2.21, "optB88-vdW": -1.5, "RPBE": -1.35, "range": "0.86 eV, 50% of their mean size (0.71 eV without RPBE)", "signs": "agree"}, "rates": {"about": "By transition-state theory, at kT/h over the highest in free energy of the top and the two sides, with no tunnelling, diffusion or count of equivalent paths. Where two fragments meet, a constant is per site, and is to be multiplied by both coverages. The adsorbate's atoms vibrate harmonically on a rigid slab, with imaginary modes and those under 50 cm⁻¹ raised to that, which understates the entropy of what is loosely bound.", "°C": [200, 300, 400], "forward": {"rev-vdW-DF2_zero_point_change_to_the_top_eV": -0.02, "rev-vdW-DF2_prefactor_over_the_top_at_300_°C_per_s": "4.3e+12", "log10_rate_constant_per_s": {"rev-vdW-DF2": [4.4, 5.9, 6.9], "r²SCAN+rVV10": [5.3, 6.6, 7.5], "optB88-vdW": [4.2, 5.7, 6.8], "RPBE": [1.8, 3.7, 5.1], "range": [3.5, 2.9, 2.4], "range_without_RPBE": [1.1, 0.9, 0.7]}}, "backward": {"rev-vdW-DF2_zero_point_change_to_the_top_eV": 0.02, "rev-vdW-DF2_prefactor_over_the_top_at_300_°C_per_s": "4.0e+13", "log10_rate_constant_per_s": {"rev-vdW-DF2": [-14.3, -9.4, -6.0], "r²SCAN+rVV10": [-17.7, -12.2, -8.3], "optB88-vdW": [-11.2, -6.8, -3.8], "RPBE": [-12.0, -7.5, -4.3], "range": [6.5, 5.4, 4.5], "range_without_RPBE": [6.5, 5.4, 4.5]}}, "from_the_gas": {"about": "Of an ideal gas that is trapped at every collision, and then either leaves or takes this step, on 15 sites a nm².", "collisions_per_site_and_s_at_10_Pa": [4500.0, 4100.0, 3800.0], "log10_chance_per_collision": {"rev-vdW-DF2": [0.0, 0.0, 0.0], "r²SCAN+rVV10": [0.0, 0.0, 0.0], "optB88-vdW": [0.0, 0.0, 0.0], "RPBE": [-10.7, -9.9, -9.2], "range": [10.7, 9.9, 9.2], "range_without_RPBE": [0.0, 0.0, 0.0]}}}, "in_rev-vdW-DF2": {"apart": {"Ir(CH2CHCH2)3*": "Ir to 1 Si; C to 1 Si", "Ir(CH2CHCH2)2*": "Ir to 4 Ir and 2 Si; C to 1 Si; C to 1 Ir", "CH2CHCH2*": "C to 1 Si (×2); C to 1 Ir"}, "along_the_path": {"before": {"eV_against_the_top_on_the_structures_mesh": -0.16, "parting_Ir1–C5_Å": 2.3, "bonded": "Ir to 1 Si; C to 1 Si (×2)"}, "top": {"eV_against_the_top_on_the_structures_mesh": 0.0, "parting_Ir1–C5_Å": 2.73, "bonded": "Ir to 1 Si; C to 1 Si (×2)"}, "after": {"eV_against_the_top_on_the_structures_mesh": -1.09, "parting_Ir1–C5_Å": 5.12, "bonded": "Ir to 2 Ir and 1 Si; C to 1 Ir (×2); C to 1 Si (×2)"}}, "at_the_top": {"bonds_to_the_slab_Å": {"Ir1–Si(s)": [2.52], "C7–Si(s)": [1.92], "C18–Si(s)": [1.91]}, "own_bonds_Å": {"C2–C5": 1.35, "C5–C7": 1.48, "Ir1–C10": 2.15, "Ir1–C13": 2.17, "C10–C13": 1.44, "Ir1–C15": 2.21, "C13–C15": 1.42, "Ir1–C21": 2.32, "C18–C21": 1.5, "Ir1–C23": 2.21, "C21–C23": 1.41}, "bader_charge_e": -1.13, "bader_charges_e": {"Ir1": 0.2, "C2": -0.08, "C5": -0.03, "C7": -0.6, "C10": -0.09, "C13": -0.07, "C15": -0.08, "C18": -0.62, "C21": -0.08, "C23": -0.1}, "work_function_eV": {"clean": 4.95, "with_it": 4.12}, "largest_move_of_a_slab_atom_Å": 0.31, "wavenumbers_cm-1": "127i 48 53 86 95 126 134 152 168 182 231 248 286 292 313 346 368 379 420 437 440 554 575 598 630 670 738 755 783 795 870 888 916 928 936 946 956 972 976 987 1010 1015 1047 1078 1102 1157 1162 1189 1197 1243 1267 1354 1369 1370 1382 1418 1440 1464 1483 1579 2867 2906 2941 2970 3005 3018 3021 3029 3034 3042 3048 3081 3089 3110 3154", "structure_Å": "Ir1 0.00 0.00 2.09; C2 -0.83 -2.59 2.59; H3 -0.79 -3.13 1.64; H4 -0.10 -2.88 3.34; C5 -1.89 -1.80 2.90; H6 -1.97 -1.38 3.91; C7 -3.06 -1.72 2.00; H8 -3.82 -2.47 2.30; H9 -3.57 -0.74 2.04; C10 1.01 1.80 2.68; H11 1.64 1.60 3.55; H12 1.52 2.41 1.93; C13 -0.40 1.99 2.88; H14 -0.97 2.72 2.29; C15 -1.03 1.05 3.73; H16 -0.55 0.74 4.66; H17 -2.13 1.03 3.75; C18 3.16 -1.14 1.98; H19 3.45 -0.08 2.09; H20 3.90 -1.73 2.57; C21 1.78 -1.43 2.50; H22 1.45 -2.43 2.21; C23 1.26 -0.87 3.68; H24 0.62 -1.44 4.35; H25 1.87 -0.13 4.21; Si(s) -1.25 1.16 0.24; Si(s) -2.66 -2.06 0.16; Si(s) 3.41 -1.64 0.16"}}, "run_times": ["a search for a fragment's poses with the learned potential PET-MAD (121 atoms): 1,123 s on 16 vCPUs (AMD EPYC).", "a search for a step's saddles with the learned potential PET-MAD, 2 runs (121 atoms): 4,048 to 6,289 s each on 16 vCPUs (Intel Xeon).", "rev-vdW-DF2 search for a saddle and its ends in our DFT code, with the learned potential PET-MAD choosing the steps, 3 runs (121 atoms): 1,364 to 2,456 s each on 16 vCPUs (AMD EPYC, Intel Xeon).", "rev-vdW-DF2 relaxation of a slab in our DFT code (96 atoms): 55 s on 16 vCPUs (AMD EPYC).", "rev-vdW-DF2 single point on a slab in our DFT code, with a search for lower electronic states, 3 runs (96 to 121 atoms): 26 to 332 s each on 16 vCPUs (AMD EPYC).", "r²SCAN+rVV10 single point on a slab in our DFT code, with a search for lower electronic states, 2 runs (96 to 121 atoms): 161 to 182 s each on 16 vCPUs (AMD EPYC).", "optB88-vdW single point on a slab in our DFT code, with a search for lower electronic states, 2 runs (96 to 121 atoms): 31 to 72 s each on 16 vCPUs (AMD EPYC).", "RPBE single point on a slab in our DFT code, with a search for lower electronic states, 2 runs (96 to 121 atoms): 26 to 53 s each on 16 vCPUs (AMD EPYC).", "searches for saddles and their ends with a learned potential, and not DFT (121 atoms): 26 s on one shared H100.", "rev-vdW-DF2 force constants of an adsorbate by finite differences in our DFT code, 5 runs (121 atoms): 670 to 1,762 s each on 16 vCPUs (AMD EPYC, Intel Xeon)."]}